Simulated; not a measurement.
{"formula": "AgGaTeSe", "space_group": "I2_12_12_1", "property": "electric field gradients and quadrupole couplings", "method": {"name": "r²SCAN+rVV10", "program": "dft", "known_error": "In our tests on 74 crystals, 83 quadrupole couplings of various elements lay typically 10% from the measured ones, and within 25% four times in five, though small ones can be far off."}, "notes": ["The gradients are for atoms at rest. Vzz is the tensor's principal value of largest size. A coupling is the size of eQVzz/h, for the isotope's tabulated quadrupole moment Q (Stone, IAEA, INDC(NDS)-0833, 2021).", "Spin–orbit coupling is left out, which can move the gradients at and beside Te. In our tests it moved some heavy elements' by next to nothing, and Bi's in Bi₂Se₃ by over half.", "The remaining notes are on the crystal's structure and ground state.", "r²SCAN+rVV10 puts Cu's and Ag's filled d levels too high, so such a compound's gap is typically 0.6 to 1.1 eV too narrow, and can close.", "With spin–orbit coupling a gap in r²SCAN+rVV10 is usually too narrow, so it needn't be nearer the real one than the gap without."], "caution": "Some of these results are doubtful; see the notes after them.", "values": {"sites": {"Ag": {"Vzz_1e21_V_per_m2": 3.72, "asymmetry": 0.5}, "Ga": {"Vzz_1e21_V_per_m2": -0.5, "asymmetry": 0.48, "Vzz_axis": "at 86° to its shortest bond (to Se)", "isotope": "69Ga", "quadrupole_coupling_size_MHz": 2.08, "highest_NQR_line_MHz": 1.08}, "Te": {"Vzz_1e21_V_per_m2": -26.1, "asymmetry": 0.94}, "Se": {"Vzz_1e21_V_per_m2": -20.5, "asymmetry": 0.6}}}, "structure": {"cell": {"a": 6.056, "b": 6.284, "c": 11.436}, "sites": [["Ag", "4c", 0, 0.25, 0.1086], ["Ga", "4c", 0, 0.25, 0.6192], ["Te", "4a", 0.7381, 0, 0.25], ["Se", "4b", 0.25, 0.9623, 0]], "relaxed_in": "r²SCAN+rVV10", "starting_structure": "a calculated one from the Materials Project"}, "ground_state": {"method": "r²SCAN+rVV10", "program": "dft", "energy_above_hull_meV_per_atom": 15, "magnetic_order": "none"}, "notes_on_the_results": {"notes": ["By Löwdin's projections, Ga's p orbital along the axis of Vzz holds 0.63 electrons, and the two across it 0.59 each on average. These counts move charge from anions to cations, so they compare only between sites with like neighbours, and to about 0.03 electron. In our tests an imbalance of under 0.2 electron followed the gradient poorly.", "Where the asymmetry is near 1, Vzz's sign and axis say little."]}, "run_times": {"this_property": ["r²SCAN+rVV10 single point with electric field gradients (8 atoms, 180 k-points): 25 s on 4 vCPUs (AMD EPYC).", "r²SCAN+rVV10 single point (8 atoms, 180 k-points): 32 s on 4 vCPUs (AMD EPYC).", "Together these used 3.8 vCPU-minutes."]}}